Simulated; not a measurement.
{"series": "The residual resistivity of IrAl (CsCl type) with O between the sites", "what_changes": "their number", "about": "These values are gathered from the members' own records, and the series may have further members that aren't given here. A pair of members is compared in the methods that have both. The methods disagree on it if two put it in opposite orders, each by more than any stated margin, and it's otherwise too close to tell if one is within that margin. Signs are counted likewise. A percentage is null where the mean size is within the margin. Agreement between methods doesn't show that they're right.", "quantities": [{"quantity": "the residual resistivity, in µΩ·cm", "methods_and_checks": ["The Kubo–Greenwood formula on plane-wave DFT in VASP, with our own extrapolation from an added scattering rate η to none, in three random supercells of about 200 sites, with their atoms at rest after relaxations by a learned potential and then PBEsol. That potential alone chose the place between the sites. The cells' scatter leaves a value unsure by several per cent or more, in all the methods alike, so close members' order is unsure. We didn't calculate whether a crystal would hold so much disorder. We compared about 680 of our results with about 3 defects for each 100 sites, in PBEsol, with the dilute limit by another method and program, which they needn't match exactly. In hosts with ample carriers, about 530 defects with no spin gave a median of 0.99 times that limit, with four fifths between 0.78 and 1.22 times, and all between 0.3 and 2.5. Another 70 weak scatterers, whose limit is under 5 µΩ·cm, gave 0.8 to 2.3 times, and 34 that were run with spin 0.2 to 1.9. In semimetals and other hosts with few carriers, 46 gave 0.1 to 3.3 times. That leaves out the cases that we call unresolved and ten whose guests lay in another place, and no larger amount was compared. The functionals share these errors, so their spread is no bound on them. This method narrowly passed its lab check on crystals. r²SCAN (or PBEsol, for three with moments) was off by a factor of 1.32 on average, where our limit for passing is 1.35, against the measured residual resistivities of 21 crystals with 2 to 26% of vacancies or solutes. It gave 0.6 to 1.3 times the measured value, but 3.5 times for one nitride whose perfect crystal is unstable. It put in the right order all ten pairs that differ only in amount, and whose measured values differ by over 20%. None had interstitials or exchanged atoms, and none was of NiAl, TiN, Ru, Mo, Rh or Ir."], "members": [{"member": "2.8 for each 100 of all its sites", "note": "In r²SCAN the cells differ so much that the value is over 15% unsure. Spin–orbit coupling, which these values lack, raised the resistivity of a lone defect of their sort by 19% in our other runs.", "r²SCAN": 99.0, "PBEsol": 90.9, "LDA": 88.4}, {"member": "6.1 for each 100 of all its sites", "note": "Spin–orbit coupling, which these values lack, raised the resistivity of a lone defect of their sort by 19% in our other runs. A cell changed its shape by 4%, which a film's surroundings might not allow. A relaxation stopped early, with forces of up to 0.14 eV/Å and pressures of up to 0.1 GPa.", "r²SCAN": 159.0, "PBEsol": 154.0, "LDA": 152.0}, {"member": "11.8 for each 100 of all its sites", "note": "In r²SCAN the cells differ so much that the value is over 15% unsure. Spin–orbit coupling, which these values lack, raised the resistivity of a lone defect of their sort by 19% in our other runs. A cell changed its shape by 4%, which a film's surroundings might not allow. A relaxation stopped early, with forces of up to 0.45 eV/Å and pressures of up to 0.2 GPa.", "r²SCAN": 237.0, "PBEsol": 225.0, "LDA": 221.0}], "agreement": {"margin": 2.0, "all methods": {"on_each_member's_sign": {"agree": 3, "disagree": 0}, "on_each_pair's_order": {"agree": 3, "disagree": 0}}, "PBEsol against r²SCAN": {"on_each_member's_sign": {"agree": 3, "disagree": 0}, "on_each_pair's_order": {"agree": 3, "disagree": 0}, "mean_difference": -8.37, "mean_absolute_difference_as_percent_of_the_mean_size": 5.1, "mean_absolute_difference_in_changes_between_members_as_percent_of_their_mean_size": 5.1}, "LDA against r²SCAN": {"on_each_member's_sign": {"agree": 3, "disagree": 0}, "on_each_pair's_order": {"agree": 3, "disagree": 0}, "mean_difference": -11.2, "mean_absolute_difference_as_percent_of_the_mean_size": 6.8, "mean_absolute_difference_in_changes_between_members_as_percent_of_their_mean_size": 6.5}}}]}